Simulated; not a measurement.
{"material": "amorphous Mg₀.₉Ba₀.₁O₁ on monolayer MoS₂", "family": "amorphous insulators on monolayer channels", "design": {"channel": "MoS2", "host": "Mg", "guest": "Ba", "share": 0.1, "nitrogen": 0}, "what": "one periodic stack of amorphous Mg₀.₉Ba₀.₁O₁ and monolayer MoS₂, with two interfaces", "formula": "Ba7Mg63Mo12H8O74S24", "method": "A stack is periodic, with one perfect trigonal prismatic sheet of 12 formula units between the two faces of a film of the insulator. The film was melted and quenched alone by the learned potential PET-MAD, with every mass set to 25 u, and four hydrogens on each face, which extra anions balance (two H₂O in an oxide). Restraints kept it within 21 Å, the anions apart, and each hydrogen on an anion near its face. That potential, with D3's dispersion, laid the sheet on the film and set the stack's height. Then r²SCAN+rVV10 relaxed its atoms for up to about eight steps at Γ, and r²SCAN at one other k-point lined up the sheet and the film's middle by the potentials at their atoms. The insulator's edges are medians over 6 cells of the glass alone, which PET-MAD quenched and r²SCAN relaxed. They are from PBE0 with 1/ε∞ of exact exchange, in one snapshot of PET-MAD's zero-point and 300 K vibrations. The sheet is cut from the 2H crystal, as r²SCAN+rVV10 relaxes that. Its edges are the free sheet's in HSE06, each moved as spin–orbit coupling moves r²SCAN's. The code is our DFT code, but for the crystal, the spin–orbit shifts and the glass's ε∞, which are VASP's.", "check_against_measurements": {"summary": "This method failed its check, against 20 barriers for holes by photoemission on MoS₂ and WS₂ of one or more layers. A change of insulator was 1.31 eV off (root mean square), where 0.5 was allowed and predicting no change gives 1.28. The values were 1.0 eV off, and the worst, one each of TiO₂ and ZnO, 2.5 eV. Three changes of channel on silica were 0.95 eV off, against 0.57. Six conduction edges by internal photoemission were from 0.4 eV too low to 1.4 eV too high. These figures are from before hydrogen was tethered to the anions in the melt. The channel's gap, which the barrier for electrons subtracts, is unchecked, as are the density, the permittivity and the bonds.", "properties": {}}, "caveats": ["The barriers rest on the dipoles of the film's faces, which the potential and the assumed amount of hydrogen set, and the standard errors leave that out. The potential feels no long-range field, and nothing keeps a film unpolarised. So a stack's barriers are for the film's middle, between faces whose own can differ by 2 eV. An insulator that is grown on a sheet may meet it quite differently, and its screening of the sheet's gap isn't included.", "A stack has a gap if r²SCAN gives it over 0.3 eV at its one k-point. The others are averaged in, and the mean is unsound if they are the majority.", "By our own rule, a cell is partly crystallised if its cations' strongest Bragg peak is over half a perfect crystal's. Glassy ones have 0.15 to 0.4 of it, and some lie between.", "The hybrid's gaps of these glasses can miss those of real films by about 2 eV either way. Silica's is 9.9 eV against a measured 8.9 (Afanas'ev and Stesmans, 2000).", "The quick quench leaves defects in some films, such as molecules of water, or silicon with under four anions."], "this_stack": {"electron_barrier_ev": 3.862, "hole_barrier_ev": -0.433, "r2scan_gap_at_one_k_point_ev": 0.127}, "mean_of_all_stacks": {"electron_barrier_ev": 3.234, "hole_barrier_ev": 0.196, "percent_with_a_gap": 68.75}, "partly_crystallised": false, "strongest_bragg_peak_of_the_cations": 0.162, "closest_pair_across_without_hydrogen": {"atoms": "S–O", "angstrom": 3.04}, "hydrogens_on_no_anion": 0, "oxygens_with_two_or_more_hydrogens": 0, "quench_ps": 15.6, "structure_from_learned_potential": {"lattice_angstrom": [[11.0, 0.0, 0.0], [-5.5, 9.526, 0.0], [0.0, 0.0, 26.405]], "sites_fractional": [["Mo", 0.181, 0.6692, 0.0503], ["S", 0.8503, 0.3384, 0.9921], ["S", 0.8485, 0.3364, 0.1097], ["Mo", 0.3496, 0.005, 0.0499], ["S", 0.0143, 0.6714, 0.9925], ["S", 0.0168, 0.6688, 0.1108], ["Mo", 0.1824, 0.1706, 0.0518], ["S", 0.8513, 0.8389, 0.9982], ["S", 0.85, 0.8381, 0.1122], ["Mo", 0.3496, 0.5044, 0.0514], ["S", 0.0151, 0.1692, 0.9932], ["S", 0.0176, 0.1732, 0.1112], ["Mo", 0.5175, 0.8371, 0.0504], ["S", 0.1828, 0.5028, 0.9918], ["S", 0.1828, 0.5048, 0.1099], ["Mo", 0.5157, 0.337, 0.0508], ["S", 0.1801, 0.0032, 0.9928], ["S", 0.186, 0.0047, 0.1102], ["Mo", 0.6808, 0.6691, 0.0533], ["S", 0.3484, 0.3371, 0.9926], ["S", 0.3505, 0.3383, 0.1101], ["Mo", 0.8499, 0.0068, 0.0534], ["S", 0.5175, 0.6697, 0.9926], ["S", 0.5135, 0.6714, 0.1109], ["Mo", 0.6828, 0.1706, 0.0504], ["S", 0.3495, 0.837, 0.9912], ["S", 0.3502, 0.8377, 0.107], ["Mo", 0.85, 0.504, 0.0513], ["S", 0.5166, 0.1717, 0.9913], ["S", 0.5158, 0.1702, 0.109], ["Mo", 0.0184, 0.8367, 0.0532], ["S", 0.6837, 0.5063, 0.9931], ["S", 0.6821, 0.5005, 0.11], ["Mo", 0.0161, 0.3371, 0.0513], ["S", 0.6855, 0.004, 0.9923], ["S", 0.6803, 0.0048, 0.1103], ["Ba", 0.2962, 0.1075, 0.3763], ["O", 0.8736, 0.7835, 0.7077], ["Mg", 0.4463, 0.9388, 0.2721], ["O", 0.044, 0.9336, 0.4868], ["Mg", 0.0055, 0.992, 0.2677], ["O", 0.698, 0.5585, 0.4212], ["Mg", 0.0031, 0.968, 0.7421], ["O", 0.6606, 0.5765, 0.2236], ["Mg", 0.2989, 0.9158, 0.7173], ["O", 0.7295, 0.7921, 0.5181], ["Mg", 0.7762, 0.0439, 0.7208], ["O", 0.4547, 0.6243, 0.3934], ["O", 0.0121, 0.1562, 0.5239], ["Mg", 0.2158, 0.1407, 0.6452], ["O", 0.7391, 0.1792, 0.6851], ["Mg", 0.0591, 0.7746, 0.4579], ["O", 0.0362, 0.0439, 0.3387], ["Mg", 0.4791, 0.7953, 0.8214], ["O", 0.9356, 0.6388, 0.512], ["Mg", 0.908, 0.7994, 0.5358], ["Mg", 0.4288, 0.5206, 0.6765], ["Ba", 0.2832, 0.6132, 0.3078], ["O", 0.1994, 0.9838, 0.6029], ["Mg", 0.7452, 0.7799, 0.6471], ["Mg", 0.9973, 0.3821, 0.8042], ["Mg", 0.1901, 0.8947, 0.2395], ["Mg", 0.3721, 0.7378, 0.6209], ["O", 0.7944, 0.7972, 0.8906], ["O", 0.7861, 0.2753, 0.7969], ["O", 0.3546, 0.3151, 0.682], ["O", 0.6609, 0.447, 0.5457], ["O", 0.7118, 0.1064, 0.491], ["O", 0.7507, 0.8719, 0.4162], ["Mg", 0.8943, 0.2637, 0.6333], ["Mg", 0.0049, 0.2021, 0.3553], ["O", 0.9127, 0.6108, 0.6329], ["O", 0.4213, 0.8967, 0.6685], ["Mg", 0.7275, 0.4417, 0.4713], ["O", 0.9438, 0.1663, 0.4247], ["O", 0.0747, 0.21, 0.6363], ["O", 0.159, 0.4558, 0.4786], ["Mg", 0.8129, 0.6518, 0.2721], ["Mg", 0.1599, 0.7176, 0.8106], ["O", 0.6491, 0.4313, 0.8654], ["Mg", 0.787, 0.4743, 0.8077], ["O", 0.0036, 0.8018, 0.2666], ["O", 0.1296, 0.8259, 0.8563], ["Mg", 0.6183, 0.0248, 0.6325], ["Mg", 0.6374, 0.6875, 0.451], ["O", 0.9447, 0.4012, 0.5706], ["O", 0.5906, 0.063, 0.3974], ["O", 0.1983, 0.0784, 0.2312], ["O", 0.9989, 0.5528, 0.7845], ["Mg", 0.595, 0.1005, 0.7898], ["Mg", 0.2115, 0.0507, 0.5304], ["Mg", 0.1137, 0.2663, 0.4622], ["Mg", 0.9518, 0.8155, 0.8457], ["O", 0.0498, 0.5796, 0.3428], ["Mg", 0.6922, 0.8508, 0.2852], ["O", 0.1306, 0.7304, 0.6933], ["O", 0.8718, 0.4166, 0.4298], ["Mg", 0.5666, 0.8594, 0.3983], ["Ba", 0.6024, 0.3707, 0.6486], ["O", 0.8492, 0.2227, 0.326], ["O", 0.8391, 0.0047, 0.2491], ["Mg", 0.8498, 0.5165, 0.5697], ["Mg", 0.7878, 0.2028, 0.4245], ["O", 0.5165, 0.618, 0.7381], ["O", 0.0233, 0.0043, 0.818], ["O", 0.7436, 0.4733, 0.7321], ["Mg", 0.8978, 0.4156, 0.3072], ["O", 0.4688, 0.5449, 0.4971], ["O", 0.1738, 0.421, 0.767], ["O", 0.1562, 0.4034, 0.3635], ["O", 0.794, 0.6606, 0.8106], ["Mg", 0.6161, 0.5443, 0.3535], ["O", 0.3436, 0.2516, 0.5461], ["O", 0.0005, 0.4192, 0.6851], ["O", 0.5468, 0.874, 0.3162], ["O", 0.2096, 0.668, 0.5718], ["O", 0.311, 0.8134, 0.2214], ["Mg", 0.9469, 0.0577, 0.5903], ["Mg", 0.4308, 0.3526, 0.481], ["Mg", 0.5258, 0.0658, 0.466], ["Mg", 0.5072, 0.8072, 0.7194], ["O", 0.4839, 0.8228, 0.4694], ["O", 0.4868, 0.879, 0.5729], ["Mg", 0.1139, 0.211, 0.8011], ["O", 0.1855, 0.6952, 0.4577], ["O", 0.7924, 0.0926, 0.5909], ["Mg", 0.0756, 0.5594, 0.5151], ["Mg", 0.3334, 0.8111, 0.515], ["Mg", 0.8834, 0.8622, 0.3699], ["O", 0.5446, 0.1566, 0.6041], ["O", 0.314, 0.2824, 0.8011], ["Mg", 0.8212, 0.3433, 0.7255], ["O", 0.9307, 0.3702, 0.2377], ["O", 0.4402, 0.3751, 0.3323], ["Ba", 0.2384, 0.405, 0.57], ["O", 0.9909, 0.771, 0.3896], ["Ba", 0.8074, 0.0272, 0.8569], ["Mg", 0.6049, 0.5978, 0.5516], ["Mg", 0.0422, 0.8322, 0.6439], ["Mg", 0.376, 0.9782, 0.5967], ["O", 0.6333, 0.9441, 0.7763], ["O", 0.5465, 0.2599, 0.468], ["Mg", 0.3411, 0.1954, 0.7414], ["Mg", 0.8617, 0.5619, 0.3841], ["O", 0.4213, 0.0828, 0.7662], ["O", 0.671, 0.8911, 0.6738], ["O", 0.3244, 0.7488, 0.7717], ["Mg", 0.0775, 0.4966, 0.4115], ["Mg", 0.8953, 0.9973, 0.4674], ["Mg", 0.645, 0.6136, 0.862], ["Mg", 0.5136, 0.2277, 0.542], ["Mg", 0.9302, 0.6309, 0.7111], ["Mg", 0.6343, 0.9157, 0.5253], ["O", 0.9746, 0.1376, 0.7425], ["Mg", 0.0904, 0.7724, 0.33], ["O", 0.7633, 0.4864, 0.316], ["Mg", 0.3556, 0.6154, 0.4594], ["Mg", 0.375, 0.4889, 0.7921], ["O", 0.5234, 0.9761, 0.8604], ["Mg", 0.1058, 0.3109, 0.7014], ["Mg", 0.0776, 0.5779, 0.6322], ["Mg", 0.868, 0.2173, 0.533], ["O", 0.1814, 0.0215, 0.7079], ["O", 0.361, 0.0018, 0.5143], ["O", 0.2797, 0.2783, 0.4333], ["O", 0.572, 0.6005, 0.6233], ["Mg", 0.6524, 0.0894, 0.331], ["O", 0.4836, 0.6312, 0.8445], ["Ba", 0.3054, 0.0771, 0.8569], ["Mg", 0.1806, 0.5859, 0.7259], ["Ba", 0.5253, 0.3141, 0.2532], ["O", 0.2788, 0.9118, 0.3075], ["O", 0.7388, 0.731, 0.3206], ["O", 0.6075, 0.1246, 0.2627], ["O", 0.0321, 0.2772, 0.8573], ["Mg", 0.8109, 0.1654, 0.2499], ["O", 0.911, 0.8704, 0.6035], ["O", 0.2833, 0.5683, 0.6631], ["Mg", 0.3335, 0.4177, 0.381], ["Mg", 0.7055, 0.6452, 0.7472], ["H", 0.6655, 0.6049, 0.1891], ["H", 0.1962, 0.1114, 0.1977], ["H", 0.9467, 0.4164, 0.2057], ["H", 0.3305, 0.7997, 0.187], ["H", 0.5091, 0.9784, 0.8962], ["H", 0.0884, 0.3211, 0.8867], ["H", 0.8072, 0.8073, 0.9268], ["H", 0.6393, 0.3786, 0.8955]]}, "structure_after_r2scan": {"lattice_angstrom": [[11.0, 0.0, 0.0], [-5.5, 9.526, 0.0], [0.0, 0.0, 26.405]], "sites_fractional": [["Mo", 0.2774, 0.6654, 0.0489], ["S", 0.9442, 0.3331, 0.9899], ["S", 0.9444, 0.3323, 0.108], ["Mo", 0.4451, 0.9997, 0.0493], ["S", 0.111, 0.6664, 0.9899], ["S", 0.111, 0.6646, 0.1086], ["Mo", 0.2778, 0.1655, 0.0495], ["S", 0.9473, 0.8319, 0.9913], ["S", 0.9447, 0.8325, 0.1092], ["Mo", 0.4429, 0.498, 0.0494], ["S", 0.1111, 0.1651, 0.99], ["S", 0.1106, 0.1663, 0.1081], ["Mo", 0.6112, 0.8327, 0.0486], ["S", 0.2773, 0.4987, 0.9897], ["S", 0.2768, 0.499, 0.1084], ["Mo", 0.6119, 0.3335, 0.0496], ["S", 0.2778, 0.9988, 0.9904], ["S", 0.2789, 0.9997, 0.1088], ["Mo", 0.7784, 0.6653, 0.0498], ["S", 0.4441, 0.3318, 0.9903], ["S", 0.4444, 0.3325, 0.1088], ["Mo", 0.9445, 0.9987, 0.0495], ["S", 0.6094, 0.6627, 0.9906], ["S", 0.6104, 0.6665, 0.1077], ["Mo", 0.7778, 0.1663, 0.0491], ["S", 0.4442, 0.8327, 0.9897], ["S", 0.4453, 0.8324, 0.1076], ["Mo", 0.9443, 0.4994, 0.0491], ["S", 0.6112, 0.167, 0.9901], ["S", 0.6118, 0.1664, 0.1086], ["Mo", 0.112, 0.8322, 0.0499], ["S", 0.7783, 0.4999, 0.9902], ["S", 0.7787, 0.4993, 0.109], ["Mo", 0.1109, 0.3326, 0.049], ["S", 0.7786, 0.0007, 0.9902], ["S", 0.7772, 0.999, 0.1082], ["Ba", 0.2178, 0.0493, 0.3891], ["O", 0.8529, 0.7862, 0.7095], ["Mg", 0.4175, 0.9352, 0.2734], ["O", 0.0219, 0.9292, 0.4829], ["Mg", 0.9757, 0.9825, 0.2654], ["O", 0.6692, 0.5631, 0.4187], ["Mg", 0.9843, 0.9693, 0.7442], ["O", 0.6548, 0.5464, 0.2127], ["Mg", 0.2761, 0.9177, 0.7186], ["O", 0.7079, 0.7977, 0.5178], ["Mg", 0.7556, 0.0464, 0.721], ["O", 0.4284, 0.6185, 0.3945], ["O", 0.9864, 0.1517, 0.5244], ["Mg", 0.1947, 0.1436, 0.6467], ["O", 0.7135, 0.1819, 0.6881], ["Mg", 0.0215, 0.7584, 0.4555], ["O", 0.0008, 0.032, 0.3374], ["Mg", 0.4601, 0.7992, 0.8232], ["O", 0.9043, 0.6326, 0.511], ["Mg", 0.8849, 0.8009, 0.5351], ["Mg", 0.407, 0.5237, 0.6784], ["Ba", 0.2717, 0.5922, 0.3049], ["O", 0.1774, 0.987, 0.6032], ["Mg", 0.7253, 0.7822, 0.649], ["Mg", 0.9794, 0.385, 0.8072], ["Mg", 0.1672, 0.8982, 0.2375], ["Mg", 0.3472, 0.741, 0.6218], ["O", 0.7824, 0.811, 0.8962], ["O", 0.767, 0.2753, 0.8005], ["O", 0.3358, 0.3185, 0.6831], ["O", 0.6388, 0.4533, 0.5496], ["O", 0.6893, 0.1082, 0.4916], ["O", 0.7213, 0.8648, 0.4136], ["Mg", 0.8685, 0.267, 0.6354], ["Mg", 0.9757, 0.1938, 0.3549], ["O", 0.8926, 0.6121, 0.6343], ["O", 0.4002, 0.8983, 0.6705], ["Mg", 0.7088, 0.4537, 0.4718], ["O", 0.9164, 0.161, 0.4245], ["O", 0.0506, 0.2099, 0.6386], ["O", 0.1339, 0.4536, 0.4781], ["Mg", 0.786, 0.641, 0.2685], ["Mg", 0.1421, 0.7205, 0.816], ["O", 0.6443, 0.4506, 0.8723], ["Mg", 0.7743, 0.4866, 0.8118], ["O", 0.9777, 0.7945, 0.2626], ["O", 0.1137, 0.8282, 0.8641], ["Mg", 0.5943, 0.0265, 0.6344], ["Mg", 0.6087, 0.6893, 0.4536], ["O", 0.9236, 0.4026, 0.5718], ["O", 0.5686, 0.0669, 0.3984], ["O", 0.1619, 0.0714, 0.2256], ["O", 0.9806, 0.5566, 0.7909], ["Mg", 0.5744, 0.1025, 0.7902], ["Mg", 0.1868, 0.0518, 0.5301], ["Mg", 0.0862, 0.2628, 0.4621], ["Mg", 0.939, 0.8232, 0.8505], ["O", 0.0444, 0.5774, 0.3373], ["Mg", 0.671, 0.8617, 0.2859], ["O", 0.1097, 0.7323, 0.6959], ["O", 0.8474, 0.4208, 0.4265], ["Mg", 0.54, 0.8637, 0.3995], ["Ba", 0.5862, 0.3771, 0.6517], ["O", 0.8254, 0.216, 0.323], ["O", 0.8129, 0.0001, 0.2436], ["Mg", 0.8283, 0.5183, 0.5712], ["Mg", 0.7663, 0.2069, 0.4254], ["O", 0.4959, 0.6212, 0.7407], ["O", 0.0169, 0.0102, 0.8201], ["O", 0.7265, 0.48, 0.7366], ["Mg", 0.8887, 0.4138, 0.3041], ["O", 0.4443, 0.5439, 0.4986], ["O", 0.1541, 0.4221, 0.7689], ["O", 0.1265, 0.3925, 0.364], ["O", 0.7769, 0.6735, 0.8149], ["Mg", 0.5708, 0.5778, 0.3569], ["O", 0.3174, 0.2529, 0.5454], ["O", 0.9772, 0.4208, 0.6883], ["O", 0.5204, 0.8728, 0.3179], ["O", 0.186, 0.6687, 0.5719], ["O", 0.2905, 0.8208, 0.2179], ["Mg", 0.9221, 0.0585, 0.5919], ["Mg", 0.4041, 0.3519, 0.4799], ["Mg", 0.5065, 0.0803, 0.4668], ["Mg", 0.4867, 0.8098, 0.7202], ["O", 0.4605, 0.818, 0.4704], ["O", 0.4615, 0.8834, 0.5739], ["Mg", 0.1009, 0.218, 0.8022], ["O", 0.16, 0.6958, 0.4575], ["O", 0.7692, 0.0965, 0.5932], ["Mg", 0.0529, 0.5588, 0.515], ["Mg", 0.3088, 0.8135, 0.5135], ["Mg", 0.8524, 0.8508, 0.3681], ["O", 0.5225, 0.1612, 0.6047], ["O", 0.3009, 0.2894, 0.803], ["Mg", 0.799, 0.3453, 0.7293], ["O", 0.9134, 0.3618, 0.2338], ["O", 0.4133, 0.4201, 0.3222], ["Ba", 0.213, 0.4044, 0.5708], ["O", 0.9651, 0.7618, 0.3851], ["Ba", 0.7939, 0.0351, 0.8506], ["Mg", 0.5806, 0.6, 0.5539], ["Mg", 0.021, 0.8336, 0.6434], ["Mg", 0.3538, 0.984, 0.5951], ["O", 0.6129, 0.9459, 0.7768], ["O", 0.5302, 0.2713, 0.4705], ["Mg", 0.3232, 0.2003, 0.7424], ["Mg", 0.8188, 0.5501, 0.3792], ["O", 0.3988, 0.0841, 0.7688], ["O", 0.6509, 0.8938, 0.6747], ["O", 0.3033, 0.7504, 0.7753], ["Mg", 0.0552, 0.4995, 0.4086], ["Mg", 0.8626, 0.9916, 0.4669], ["Mg", 0.6303, 0.6259, 0.8666], ["Mg", 0.4937, 0.2414, 0.5441], ["Mg", 0.9095, 0.6343, 0.7114], ["Mg", 0.6084, 0.9183, 0.5263], ["O", 0.9502, 0.1373, 0.7469], ["Mg", 0.0652, 0.759, 0.3247], ["O", 0.7507, 0.478, 0.3101], ["Mg", 0.3296, 0.612, 0.46], ["Mg", 0.3571, 0.4943, 0.7944], ["O", 0.5079, 0.9811, 0.8615], ["Mg", 0.0811, 0.3114, 0.7034], ["Mg", 0.0571, 0.5779, 0.6338], ["Mg", 0.8447, 0.2169, 0.5346], ["O", 0.1622, 0.0266, 0.7096], ["O", 0.3375, 0.0053, 0.5132], ["O", 0.2511, 0.266, 0.4323], ["O", 0.5532, 0.6039, 0.6261], ["Mg", 0.6268, 0.0936, 0.3312], ["O", 0.4645, 0.6357, 0.8489], ["Ba", 0.2886, 0.083, 0.8565], ["Mg", 0.1613, 0.5903, 0.7283], ["Ba", 0.5053, 0.3135, 0.2618], ["O", 0.2516, 0.9197, 0.3061], ["O", 0.713, 0.73, 0.3145], ["O", 0.5822, 0.1174, 0.2611], ["O", 0.0189, 0.2816, 0.8602], ["Mg", 0.7844, 0.161, 0.2483], ["O", 0.8877, 0.8699, 0.6034], ["O", 0.2613, 0.5719, 0.6646], ["Mg", 0.301, 0.4041, 0.3805], ["Mg", 0.6866, 0.6502, 0.7505], ["H", 0.6385, 0.6018, 0.1886], ["H", 0.1612, 0.1162, 0.1946], ["H", 0.9224, 0.4152, 0.204], ["H", 0.3206, 0.809, 0.1851], ["H", 0.49, 0.984, 0.897], ["H", 0.0868, 0.3324, 0.8861], ["H", 0.7923, 0.8365, 0.9312], ["H", 0.6157, 0.3787, 0.8974]]}, "definitions": "The barrier for holes is the channel's valence edge less the insulator's, and that for electrons is the insulator's conduction edge less the channel's. By our own rule, the glass's valence edge passes over one filled level for every 20 anions, which in oxides usually puts it 0.2 to 0.7 eV under the highest, and with nitrogen can put it further. Its conduction edge passes over up to as many empty levels that are spread over fewer than ten atoms.", "run_times": ["r²SCAN and HSE06 on the channel in our DFT code, 2 runs (3 to 12 atoms): 8 to 30 s each on 16 vCPUs (AMD EPYC, Intel Xeon).", "melt, quench and vibrations of the glass with PET-MAD, 6 runs (126 atoms): 1,960 to 3,613 s each on 4 vCPUs (AMD EPYC).", "r²SCAN relaxation of the glass in our DFT code, 6 runs (126 atoms): 153 to 312 s each on 16 vCPUs (AMD EPYC, Intel Xeon).", "levels of the glass in our DFT code, once with HSE06 and twice with dielectric-dependent PBE0, 6 runs (126 atoms): 444 to 692 s each on 16 vCPUs (AMD EPYC).", "melt and quench of the film with PET-MAD, 16 runs (152 atoms): 1,281 to 3,345 s each on 4 vCPUs (AMD EPYC, Intel Xeon).", "relaxation of the sheet on the film with PET-MAD and D3, 16 runs (188 atoms): 494 to 800 s each on 4 vCPUs (AMD EPYC).", "r²SCAN+rVV10 relaxation of the stack in our DFT code, 16 runs (188 atoms): 93 to 398 s each on 16 vCPUs (AMD EPYC, Intel Xeon)."]}